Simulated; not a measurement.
{"formula": "Rb2EuP2O7", "space_group": "C2/c", "property": "refractive index and optical absorption", "method": {"name": "r²SCAN by independent particles, moved to HSE06's gap, without excitons, local fields, phonons or spin–orbit coupling", "program": "dft", "known_error": "We have no test on magnets, and in our tests on 54 other crystals with direct gaps over 1.2 eV, it missed the refractive index measured below the gap by 3% on average."}, "notes": ["The onsets share the error of HSE06's gap. In our tests on three rock-salt chalcogenides of divalent europium, HSE06's gap was 1 to 1.5 eV narrower than the measured one, and we have no test on its other compounds.", "The remaining notes are on the crystal's structure and ground state.", "r²SCAN can make the volume of a compound of divalent Eu 5% too small.", "r²SCAN puts europium's filled 4f states too high, so the real gap may be much wider than r²SCAN's.", "r²SCAN can choose the wrong magnetic order, or give one to a crystal that really has none."], "caution": "Some of these results are doubtful; see the notes after them.", "structure": {"cell": {"a": 10.293, "b": 5.885, "c": 13.464, "beta": 107.07}, "sites": [["Rb", "8f", 0.1488, 0.2186, 0.6662], ["Eu", "4c", 0.25, 0.25, 0], ["P", "8f", 0.0269, 0.274, 0.3649], ["O", "4e", 0, 0.157, 0.25], ["O", "8f", 0.1009, 0.4973, 0.3642], ["O", "8f", 0.1148, 0.3055, 0.1233], ["O", "8f", 0.1106, 0.0941, 0.436]], "relaxed_in": "r²SCAN", "starting_structure": "a guess, made by putting other elements into another crystal's structure, and relaxing or resizing it with learned potentials"}, "values": {"refractive_index_at_long_wavelengths": 1.59, "electronic_permittivity": 2.54, "refractive_index_at_589_nm": 1.61, "refractive_index_at_589_nm_by_polarisation": {"at 8° from c": 1.6, "nearly perpendicular to the bc plane": 1.62, "along b": 1.62}, "birefringence_at_long_wavelengths": 0.024, "birefringence_at_589_nm": 0.025, "abbe_number": null, "onset_of_direct_absorption_at_1_per_μm_eV": 4.05, "onset_above_band_gap_eV": 1.47, "onset_of_direct_absorption_at_10_per_μm_eV": 4.47, "direct_absorption_at_589_nm_per_μm": 0, "efficiency_of_an_ideal_solar_cell_0.5_μm_thick_by_direct_absorption_percent": 1.5}, "ground_state": {"method": "r²SCAN", "program": "dft", "energy_above_hull_meV_per_atom": 0, "magnetic_order": "ferromagnetic", "kind_of_order_is_decided_in_this_method": false}, "notes_on_the_results": {"notes": ["Every transition is moved up by 2.15 eV, which makes the least direct gap 2.59 eV, as in HSE06. That is also its band gap, to within 0.02 eV.", "The transition across r²SCAN's least direct gap, at Γ, is forbidden or nearly so: its Kane energy 2|p|²/m is under 0.01 eV. No transition at that point up to 3.0 eV higher has a mean Kane energy of 1 eV.", "Direct absorption that is under 1 per μm, but can still matter in a thick piece, begins at the least direct gap of 2.59 eV.", "Some polarisation reaches 1 per μm at 3.98 eV, and at 4.13 eV all of them do, a spread of 0.15 eV. The first polarisation lies at 50° from a and the last at 32° from a, 82° apart.", "Up to 10 eV, the mean ε₂, smoothed by 0.1 eV, has a peak of 0.81 at 4.6 eV.", "The mean index rises by 0.0161 from 656 to 486 nm, for an Abbe number of 38.0, which doesn't count, since the crystal absorbs at or near those wavelengths.", "Sunlight (AM1.5G) offers 5.3 mA/cm² above the band gap of 2.58 eV, of which a film 500 nm thick on a mirror, with no reflection at its front, absorbs 0.8. With only the radiative loss of a perfect absorber with that gap, a film's efficiency would be 1.5%. That is as uncertain as the absorption near the edge.", "The shift exceeds the gap that it corrects, so the strength of the absorption near the edge is uncertain. Where that absorption is strong, the index is uncertain too, even at long wavelengths. In a magnet one shift for all transitions is crude, and those within an ion's own shell, which colour many such crystals, are missing. r²SCAN misplaces the f levels of Eu, so the transitions from or to them are unreliable.", "The remaining notes are on the crystal's structure and ground state.", "The magnetic order is undecided, since the lowest states are too close to rank with confidence.", "The gap depends on the order: in r²SCAN and on the same k-points, another state, with opposed spins and no net moment, has a gap that is 0.06 eV wider."]}, "run_times": {"this_property": ["HSE06 single point with band energies (24 atoms, 24 k-points, bands at 3 k-points, spin-polarised): 47 s on 16 vCPUs (Intel Xeon).", "r²SCAN single point with independent-particle optics (24 atoms, 120 k-points, 198 bands, k·p interpolation between the k-points, spin-polarised): 88 s on 16 vCPUs (Intel Xeon).", "r²SCAN single point with independent-particle optics (24 atoms, 120 k-points, 1 k-point for the optics, 53 empty bands, spin-polarised): 83 s on 16 vCPUs (Intel Xeon).", "Together these used 58 vCPU-minutes."]}}